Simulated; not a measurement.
{"property": "capture of carriers at a defect's level", "host": "wurtzite GaN", "formula": "GaN", "space_group": "P6_3mc", "defect": "Be on a site of Ga next to Be on a site of Ga", "symbol": "Be_Ga–Be_Ga", "level": "(+1/0)", "series": ["Capture at the levels of Be_Ga–Be_Ga in wurtzite GaN", "Capture at the (+1/0) level of Be_Ga in wurtzite GaN, alone and with a neighbouring defect"], "method": "Every value is calculated by DFT, and not measured, in our plane-wave PAW DFT code. Each is under its method's name: the screened hybrid HSE06; DD-r²SCAN, which is r²SCAN with a share of 1/ε∞ = 0.184 of unscreened exact exchange; the middle-range hybrid HISS; or plain r²SCAN, whose gap is too narrow. The cell has 156 sites, on r²SCAN's lattice, with one mean-value k-point and smooth cutoffs centred on 480 eV (HSE06 and HISS) and 510 eV (DD-r²SCAN and r²SCAN). Each charge's start came from a search of many sites, shapes and spins in r²SCAN and HSE06, on an earlier build. HSE06 relaxed those starts. To find two states that a downhill path joins, one charge's structure is then given the other charge and relaxed. Each method relaxed both states at those spins, and followed each along the line through the minima, with closed shells kept unpolarised. Lower electronic states were searched for at both minima's structures, and not at the other points. The points take a looser SCF tolerance than the default, which moved a test's energy by under 0.2 meV. Where the carrier leaves its orbital on the defect, the difference of the two curves is extended as a straight line. Levels have Kumagai and Oba's correction (Phys. Rev. B 89, 195205), and count from that method's own band edges. The ions beyond the cell are added, as a second vibration that a point charge displaces, to the relaxation energies, Huang–Rhys factors, light, barriers and cross-sections. Cross-sections follow Alkauskas, Yan and Van de Walle (Phys. Rev. B 90, 075202), on each method's anharmonic curves. All take HSE06's electron–phonon coupling with the bands within 26 meV of the edge, uncorrected for the cell's charge, and a point charge's Sommerfeld factor at HSE06's harmonic mean mass. That analysis is by our own code. There is no spin–orbit coupling, dispersion term, vibrational entropy or narrowing of the gap by vibrations.", "lab_check": {"result": "This kind missed most of the marks that were set before it was compared with measurements. Only its levels passed. The figures are HSE06's, mostly for Si, Ge and GaN, and no gate oxide or silicon nitride was checked.", "levels": "Passed in HSE06 and DD-r²SCAN, and missed in the other two. 55 of 57 were found, and missed by 0.13 eV on average (10% of the gap), and by up to 0.67. DD-r²SCAN's missed by 0.13, HISS's by 0.18 and r²SCAN's by 0.28. Differences within a host missed by 0.14 eV, which is 90% of their mean size, though those over 0.2 eV had the right sign in 93% of pairs. The only three in oxides (Ga₂O₃ and ZnO) were all about 0.4 eV too shallow (34 to 71% of their depth). HSE06's gaps of GaN and AlN are 8% too narrow, and the other hybrids' 5 to 16% too wide. Oxides' gaps may be further off.", "relaxation_energies": "Missed. 20 were too large by 0.17 eV on average (53% of the measured mean), as an offset and not a factor, and the other hybrids' were larger still. In GaN about 0.07 eV of that comes from how the measured ones are defined. Changes within a host were good to 28%, and those over 0.1 eV had the right sign in 96% of pairs. Ten phonon energies were 37% too low, largely as they leave out the ions beyond the cell.", "light": "Missed. All 16 energies were too low, by 0.45 eV on average (17%; DD-r²SCAN's missed by 12% and HISS's by 11%) and by up to 1.3 in ZnO, though changes over 0.2 eV within a host all had the right sign. Ten widths in GaN were within 11% on average, but their order was unreliable.", "cross_sections": "Missed badly. 30 of 44 got a value. The 16 that release under three times their relaxation energy were off by a median factor of 10, and by up to 10⁵. The other 14 were off by a median factor of about 6,000, and by up to 10¹⁰ or more, nearly all too low, as were all 7 at attractive centres.", "barriers": "Missed. The cross-sections' own had a value for only 11, which missed by 0.02 eV on average, or as much as their size. Of the 16 classical barriers on the curves, 8 were under 0.1 eV, and the rest were 0.12 to 2.3 eV. So a high barrier or a small cross-section here doesn't show that the real capture is slow."}, "known_error": "A random sample, of 69 levels of 25 defects, was repeated in HSE06 in a cell about twice as large, at one k-point. In gaps over 2 eV the levels moved by 0.3% of the gap on average, the relaxation energies by 1.5% of their mean and the barriers by 5% of theirs. In narrower gaps those were 1.3%, 7% and 27%, the last mostly in a few cases. Cross-sections typically moved under twofold, but at worst by over 10⁵ (in Ge). By the later, fuller set of those repeats, about one in nine distances between the minima, and one in seven Huang–Rhys factors, moved by 10% or more. Searching 26 crossings in all coordinates changed their barriers by about 20% of their mean, and lowered 5 by over 0.1 eV. In a small cell, VASP's HSE06 repeated 172 sums of the two relaxation energies to 0.3% of their mean in the wider gaps, and to 0.5% in the narrower. In one more it ended in another electronic state, and was 55% higher. A barrier that rests on an extended curve is rough. Searching 61 defects again, with three times the random moves, found a lower state at 7 of their 183 stable charges (4%).", "definitions": "Q is the mass-weighted distance along the straight line from the higher charge's minimum (x = 0) to the lower's (x = 1). A charge's relaxation energy is its energy at the other's structure above its own minimum. Its phonon energy is from the cell's curvature along Q about that minimum, and its Huang–Rhys factor counts the phonons in its relaxation. A barrier on the curves is the least classical energy at which the two states meet, with the carrier at its band's edge. Tunnelling or a crossing off the line can make a real activation energy far lower, and a repulsive centre's field adds to it. Marcus's is (released − λ)²/4λ, for the mean relaxation energy λ, where the two are within twofold. A capture is inverted if it releases more than the final charge's relaxation energy. Light's energies are vertical ones, between the level and that band's edge. They're given where they lie in the gap and both charges keep the carrier on the defect, and don't show that it glows. A width is at half height, for a Gaussian. It takes one vibration along the line for all those in the cell, and so is narrower than they would give wherever soft and stiff ones both take part. A cross-section is for direct capture by many phonons alone, into one final structure, and is the coefficient over √(3kT/m), with the density-of-states mass. It leaves out capture through excited or hydrogen-like states, other vibrations, Auger capture and light, so a real one can be far larger. The carrier is taken to be in its band, though many oxides trap holes by themselves. A host's atom between the sites, with an empty site beside it, has sometimes just swung aside by about 1 Å, with its bonds whole. A small v is a vacancy.", "notes_with_values_in_HSE06_unless_they_name_another_method": ["Some of these results are doubtful; see the notes after them."], "band_gap_eV": {"HSE06": 3.21, "DD-r²SCAN": 3.69, "HISS": 4.06, "r²SCAN": 2.36}, "level_above_valence_band_eV": {"HSE06": 0.68, "DD-r²SCAN": 0.9, "HISS": 1.06, "r²SCAN": 0.11}, "distance_between_the_minima_u½Å": {"HSE06": 1.99, "DD-r²SCAN": 2.01, "HISS": 1.97, "r²SCAN": 2.0}, "longest_move_of_an_atom_Å": {"HSE06": 0.19, "DD-r²SCAN": 0.2, "HISS": 0.18, "r²SCAN": 0.2}, "part_of_each_relaxation_energy_from_ions_beyond_the_cell_eV": 0.14, "states": [{"charge": 1, "net_spin_μB": 1, "structure_in_HSE06": "One Be lies 0.33 Å from a 4-fold site of Ga, with 4 N at 1.65 to 1.95 Å. One Be lies 0.49 Å from a 4-fold site of Ga, with 3 N at 1.70 Å. Those two atoms are 3.53 Å apart. Of the host's other atoms, these have drawn together: N–N from 3.18 to 1.38 Å. Of the host's other atoms, these have drawn apart: N–Ga from 1.95 to 3.21 Å.", "relaxation_is_a_rough_one_from_an_extended_curve_in": "HSE06, DD-r²SCAN and r²SCAN", "relaxation_energy_eV": {"HSE06": 1.08, "DD-r²SCAN": 1.14, "HISS": 1.24, "r²SCAN": 0.92}, "phonon_energy_meV": {"HSE06": 50, "DD-r²SCAN": 52, "HISS": 53, "r²SCAN": 48}, "Huang_Rhys_factor": {"HSE06": 20.0, "DD-r²SCAN": 21.0, "HISS": 22.0, "r²SCAN": 18.0}}, {"charge": 0, "net_spin_μB": 0, "structure_in_HSE06": "One Be lies on a 4-fold site of Ga, with 4 N at 1.68 to 1.76 Å. One Be lies 0.48 Å from a 4-fold site of Ga, with 3 N at 1.70 to 1.71 Å. Those two atoms are 3.56 Å apart. Of the host's other atoms, these have drawn together: N–N from 3.18 to 1.59 Å. Of the host's other atoms, these have drawn apart: N–Ga from 1.95 to 2.93 Å.", "relaxation_energy_eV": {"HSE06": 1.12, "DD-r²SCAN": 1.18, "HISS": 1.24, "r²SCAN": 1.04}, "phonon_energy_meV": {"HSE06": 44, "DD-r²SCAN": 44, "HISS": 48, "r²SCAN": 40}, "Huang_Rhys_factor": {"HSE06": 24.0, "DD-r²SCAN": 25.0, "HISS": 24.0, "r²SCAN": 24.0}}], "electron_capture": {"reaction": "Be_Ga–Be_Ga(+1) + e⁻ → Be_Ga–Be_Ga(0)", "centre": "attractive", "energy_released_eV": {"HSE06": 2.54, "DD-r²SCAN": 2.79, "HISS": 2.99, "r²SCAN": 2.25}, "Marcus's_barrier_eV": {"HSE06": 0.47, "DD-r²SCAN": 0.57, "HISS": 0.62, "r²SCAN": 0.41}, "emitted_light_eV": {"HSE06": 1.42, "DD-r²SCAN": 1.62, "HISS": 1.76, "r²SCAN": 1.21}, "its_width_at_0_K_eV": {"HSE06": 0.56, "DD-r²SCAN": 0.58, "HISS": 0.6, "r²SCAN": 0.54}, "doubts_on_the_cross_section": "An attractive centre often captures much faster through its hydrogen-like states.", "direct_multiphonon_cross_section_at_300_K_cm²": {"HSE06": 4.2e-19, "DD-r²SCAN": 3.7e-20, "HISS": 9.1e-21, "r²SCAN": 3.8e-18}, "its_range_among_the_hybrids_in_decades": 1.7, "in_HSE06": {"coupling_eV_per_u½Å": 0.077, "coupling_taken_at": "Be_Ga–Be_Ga(+1)", "Sommerfeld_factor_at_300_K": 7.4, "coefficient_at_300_K_cm³_per_s": 1.1e-11, "cross_section_cm²": {"150 K": 2.2e-19, "450 K": 1.4e-18}, "its_activation_energy_near_300_K_eV": 0.06}}, "hole_capture": {"reaction": "Be_Ga–Be_Ga(0) + h⁺ → Be_Ga–Be_Ga(+1)", "centre": "neutral", "energy_released_eV": {"HSE06": 0.68, "DD-r²SCAN": 0.9, "HISS": 1.06, "r²SCAN": 0.11}, "barrier_rests_on_an_extended_curve_in": "HSE06, DD-r²SCAN and r²SCAN", "barrier_on_the_curves_eV": {"HSE06": 0.04, "DD-r²SCAN": 0.01, "HISS": 0.01}, "Marcus's_barrier_eV": {"HSE06": 0.04, "DD-r²SCAN": 0.01, "HISS": 0.01, "r²SCAN": 0.19}, "absorbed_light_that_frees_the_carrier_eV": {"HSE06": 1.79, "DD-r²SCAN": 2.07, "HISS": 2.3, "r²SCAN": 1.15}, "direct_multiphonon_cross_section_at_300_K_cm²": {"HSE06": 6.7e-16, "DD-r²SCAN": 1.8e-15, "HISS": 2.2e-15, "r²SCAN": 2e-18}, "its_range_among_the_hybrids_in_decades": 0.5, "in_HSE06": {"coupling_eV_per_u½Å": 0.018, "coupling_taken_at": "Be_Ga–Be_Ga(+1)", "Sommerfeld_factor_at_300_K": 1.0, "coefficient_at_300_K_cm³_per_s": 6.7e-09, "cross_section_cm²": {"150 K": 7.6e-16, "450 K": 6.2e-16}, "its_activation_energy_near_300_K_eV": 0.0}}, "agreement_between_methods": {"the_level_lies": {"in the gap's lower half": "HSE06, DD-r²SCAN, HISS and r²SCAN"}, "the_lower_barrier_on_the_curves_is": {"the hole's": "HSE06, DD-r²SCAN, HISS and r²SCAN"}, "the_electron's_capture_is": {"inverted": "HSE06, DD-r²SCAN, HISS and r²SCAN"}, "the_hole's_capture_is": {"not inverted": "HSE06, DD-r²SCAN, HISS and r²SCAN"}, "range_of_λ_among_the_hybrids_as_percent_of_its_mean": 12}, "atoms_in_HSE06": {"orbital_that_takes_the_carrier": "By Löwdin's projections at x = 0.5 and one k-point, which can make like atoms differ, it has 36% on N7 (mostly p) and 33% on N6 (mostly p), and 3% on the half of the atoms that is furthest from the defect.", "bonds_and_near_distances_that_change_most_Å_from_+1_to_0": ["N7–N6 1.381 → 1.587", "N7–Be1 1.948 → 1.762", "N6–Be1 1.843 → 1.684", "N1–Be1 1.653 → 1.732", "N2–Be1 1.666 → 1.743", "Ga1–N6 2.066 → 1.996"], "columns": "atom | place at x = 0, in Å from the defect's middle | move to x = 1, in Å | moments at x = 0 and 1, in μB | Bader charges likewise", "nearest_atoms": ["Be1 | -1.76 0.02 0.00 | -0.05 -0.10 -0.06 | 0.06 0.00 | 1.71 1.71", "Be2 | 1.76 -0.02 0.00 | -0.02 0.00 0.00 | 0.00 0.00 | 1.71 1.71", "N1 | -1.80 1.48 -0.76 | -0.01 0.01 0.00 | 0.01 0.00 | -1.88 -1.83", "N2 | -1.81 -0.21 1.66 | -0.01 0.00 0.03 | 0.02 0.00 | -1.87 -1.82", "N3 | 1.40 1.46 -0.74 | 0.00 0.00 0.00 | 0.00 0.00 | -1.86 -1.86", "N4 | 2.86 -1.08 -0.74 | 0.00 0.00 0.00 | 0.00 0.00 | -1.86 -1.86", "N5 | 1.40 -0.24 1.65 | 0.00 0.00 0.00 | 0.00 0.00 | -1.85 -1.86", "N6 | -1.17 -1.42 -0.98 | 0.07 0.08 0.06 | 0.33 0.00 | -0.99 -1.25", "N7 | -2.55 -1.45 -1.00 | -0.13 0.11 0.07 | 0.38 0.00 | -0.95 -1.27", "Ga1 | -0.32 -1.16 -2.84 | -0.03 -0.02 0.08 | 0.02 0.00 | 1.68 1.68"]}, "curves_in_HSE06": {"columns": "x | Q in u½Å | the cell's energy in eV above its own minimum, of Be_Ga–Be_Ga(+1) | of Be_Ga–Be_Ga(0). Brackets mark a point that the curve leaves out, as one charge's electrons are changing their state there or before it, and a dash one that wasn't obtained.", "points": ["-1.28 | -2.56 | 2.639 | (5.808)", "-0.98 | -1.96 | 1.432 | 4.249", "-0.68 | -1.35 | 0.628 | 2.931", "-0.36 | -0.72 | 0.165 | 1.865", "0.00 | 0.00 | 0.000 | 0.975", "0.25 | 0.50 | 0.070 | 0.537", "0.50 | 1.00 | 0.262 | 0.235", "0.75 | 1.50 | 0.552 | 0.058", "1.00 | 1.99 | (0.865) | 0.000", "1.39 | 2.77 | (1.021) | 0.134", "1.82 | 3.64 | – | 0.593", "2.27 | 4.53 | – | 1.390", "2.76 | 5.50 | – | 2.573"]}, "host_crystal": {"primitive_cell_Å": ["3.1839 0.0000 0.0000", "-1.5920 2.7574 0.0000", "0.0000 0.0000 5.1846"], "supercell_matrix": [[3, -1, 1], [-2, -3, 2], [1, -2, -2]], "nearest_image_Å": 12.6, "means_over_directions_in_r²SCAN": {"optical_permittivity": 5.43, "static_permittivity": 9.95, "mean_longitudinal_optical_phonon_meV": 91}, "masses_of_one_band_and_valley_in_HSE06": {"electron": {"density_of_states": 0.2, "harmonic_mean": 0.2}, "hole": {"density_of_states": 1.4, "harmonic_mean": 0.51}}}, "notes_on_the_results": {"notes_with_values_in_HSE06_unless_they_name_another_method": ["Be_Ga–Be_Ga(0) is never the lowest charge (a negative U), by at least 0.06 eV: +1 and -1 are equal at 0.62 eV from the valence band's edge."]}, "run_times": ["HSE06 relaxation and search for lower electronic states in our DFT code, 3 runs (156 atoms): 21 to 42 s each on one H100.", "HSE06 in our DFT code: both charges' relaxations, the points of both curves, and the searches for lower electronic states (156 atoms): 161 s on one H100.", "HSE06 relaxation of the perfect supercell, and band edges in the primitive cell, in our DFT code (156 atoms): 19 s on one H200.", "HSE06 electron–phonon couplings with the band edges in our DFT code (156 atoms): 139 s on one H100.", "DD-r²SCAN in our DFT code: both charges' relaxations, the points of both curves, and the searches for lower electronic states (156 atoms): 219 s on one H100.", "DD-r²SCAN relaxation of the perfect supercell, and band edges in the primitive cell, in our DFT code (156 atoms): 17 s on one H200.", "HISS in our DFT code: both charges' relaxations, the points of both curves, and the searches for lower electronic states (156 atoms): 211 s on one H100.", "HISS relaxation of the perfect supercell, and band edges in the primitive cell, in our DFT code (156 atoms): 28 s on one H200.", "r²SCAN in our DFT code: both charges' relaxations, the points of both curves, and the searches for lower electronic states (156 atoms): 1,176 s on 32 vCPUs (AMD EPYC 9755).", "r²SCAN relaxation of the perfect supercell, and band edges in the primitive cell, in our DFT code (156 atoms): 12 s on one H200."]}